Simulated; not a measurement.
{"formula": "In2Te5", "space_group": "I4/m", "property": "large polarons", "method": {"name": "r²SCAN+rVV10, by Fröhlich's model and Feynman's solution of it, from the band masses, the Born charges and the vibrations at Γ, with the response to a field in r²SCAN", "program": "dft", "known_error": "In our tests on six simple semiconductors and halides, the electrons' coupling lay within 20% of the value that follows from measurements in five (listed by Devreese, arXiv:cond-mat/0004497) and was half of it in CuCl (whose measured phonon we took from memory), and holes, edges of d or f bands and compounds of Pb, Bi or Po weren't tested."}, "notes": ["Spin–orbit coupling is left out. Where an edge is made of the levels of In or Te, other than s levels, it can change that carrier's mass severalfold, and the other values change with the mass.", "Masses are in electron masses, at the polar phonons' energy from each band edge, and α is the Fröhlich coupling. The model leaves out short-range forces, which can trap a carrier whatever its α.", "Here k is in the reciprocal vectors of the cell that is given.", "The remaining notes are on the crystal's structure and ground state.", "The gap in r²SCAN+rVV10 is typically 20 to 30% too narrow, by our tests."], "caution": "Some of these results are doubtful; see the notes after them.", "values": {"electron_frohlich_coupling": 0.6, "electron_polaron_binding_meV": 11, "electron_polaron_mass_m_e": 0.39, "hole_frohlich_coupling": 0.662, "hole_polaron_binding_meV": 12, "hole_polaron_mass_m_e": 0.46, "mean_longitudinal_polar_phonon_meV": 18}, "structure": {"cell": {"a": 8.105, "c": 7.352}, "sites": [["In", "4d", 0, 0.5, 0.25], ["Te", "2a", 0, 0, 0], ["Te", "8h", 0.1947, 0.3201, 0]], "relaxed_in": "r²SCAN+rVV10", "starting_structure": "a calculated one from the Alexandria database"}, "ground_state": {"method": "r²SCAN+rVV10", "program": "dft", "energy_above_hull_meV_per_atom": 0, "magnetic_order": "none"}, "notes_on_the_results": {"notes": ["ε∞ is 12.40 and ε₀ is 21.4, and 1/ε∞ − 1/ε₀, as a mean over directions, is 0.0330. The longitudinal polar modes that screen most lie between 14 and 22 meV.", "Electrons, at a point near k = (0.04, 0, 0.53): the conductivity mass is 0.34, and α uses ⟨√m⟩² = 0.42. Summed over the polar modes, α is 0.60, and with a mean phonon of 18 meV the length √(ħ/2mω) is 22.7 Å. The polaron is bound by 10.7 meV, and its mass is 0.39. With the band's anisotropy, the coupling is taken to add to the polaron's mass as α = 0.75 would in a round band. By direction and band, the masses run from about 0.15 to 0.87 or more, so one mass stands for them only roughly. Another valley at a point near k = (0.5, 0.5, 0.25), 0.05 eV further from the gap, is left out.", "Holes, at a point near k = (0.5, 0.5, 0.25): the conductivity mass is 0.39, and α uses ⟨√m⟩² = 0.53. Summed over the polar modes, α is 0.66, and with a mean phonon of 18 meV the length √(ħ/2mω) is 20.1 Å. The polaron is bound by 11.8 meV, and its mass is 0.46. With the band's anisotropy, the coupling is taken to add to the polaron's mass as α = 0.92 would in a round band. By direction and band, the masses run from about 0.17 to 1.9 or more, so one mass stands for them only roughly. At 0.21 Å⁻¹ from this edge the band is still within 0.03 eV of it, where even the heaviest fitted mass would put it 0.09 eV away. So the band is flatter along that way than the model takes it to be, or has another valley there, and these carriers' values are rough.", "With so narrow a calculated gap, ε∞ and a light band's mass can be far off, and the polarons' values with them."]}, "run_times": {"this_property": ["r²SCAN+rVV10 finite-difference Γ-point phonons with their ground state (7 atoms, 96 k-points): 31 s on 16 vCPUs (AMD EPYC).", "r²SCAN DFPT permittivity and Born charges with their ground state (7 atoms, 96 k-points, 7×7×7 k-mesh for the density and further k-points of its own for the field's response): 46 s on 16 vCPUs (AMD EPYC).", "r²SCAN+rVV10 single point with band energies, 2 runs (7 atoms, 45 k-points): 15 s (bands at 197 k-points) and 24 s (bands at 393 k-points) on 16 vCPUs (AMD EPYC).", "r²SCAN+rVV10 single point with band energies, 5 runs (7 atoms, 45 k-points): from 5 s (bands at 1 k-point) to 7 s (bands at 17 k-points) on 4 vCPUs (AMD EPYC), summing to 29 s.", "Together these used 33 vCPU-minutes."]}}